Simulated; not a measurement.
{"formula": "Co2Fe3Sb(PO4)6", "space_group": "P1", "property": "band gap and magnetic moments under pressure", "method": {"name": "r²SCAN+U (U = 2.3 eV on Co and 2.5 eV on Fe), from cells of slightly less and more volume with the shape and atoms relaxed, at 0 K", "program": "dft", "known_error": "In our tests of r²SCAN on nine mostly stiff crystals without moments, the gap's dE/d ln V was on average 1.0 eV from the measured one and its dE/dP 7 meV per GPa, though a soft crystal's error per GPa can be many times that, and those tests say nothing of a magnet's slopes."}, "notes": ["The slopes leave out spin–orbit coupling, which can change them.", "The remaining notes are on the crystal's structure and ground state.", "In our tests on oxides, the gap in r²SCAN with a U missed measured ones by 0.5 eV on average, and was about as often too wide as too narrow.", "r²SCAN+U can choose the wrong magnetic order, or give one to a crystal that really has none.", "With a U, an order of the d orbitals can distort a crystal far more than it really does."], "caution": "Some of these results are doubtful; see the notes after them.", "values": {"gap_slope_with_pressure_meV_per_GPa": null, "gap_slope_with_log_volume_eV": null, "least_direct_gap_slope_with_log_volume_eV": null, "log_moment_slope_with_log_volume": 0.03, "hydrostatic_bulk_modulus_GPa": 142}, "structure": {"cell": {"a": 8.481, "b": 8.482, "c": 8.484, "alpha": 60.72, "beta": 60.64, "gamma": 60.73}, "sites": [["Co", "1a", 0, 0, 0], ["Co", "1a", 0.4979, 0.4946, 0.4921], ["Fe", "1a", 0.144, 0.1443, 0.1446], ["Fe", "1a", 0.3546, 0.3542, 0.3559], ["Fe", "1a", 0.8567, 0.8558, 0.8565], ["Sb", "1a", 0.6425, 0.6425, 0.6432], ["P", "1a", 0.0469, 0.4523, 0.754], ["P", "1a", 0.2473, 0.958, 0.5457], ["P", "1a", 0.4524, 0.7538, 0.0476], ["P", "1a", 0.5463, 0.2469, 0.9591], ["P", "1a", 0.7539, 0.0471, 0.4538], ["P", "1a", 0.9593, 0.5459, 0.2471], ["O", "1a", 0.0579, 0.2557, 0.9101], ["O", "1a", 0.0927, 0.9365, 0.7435], ["O", "1a", 0.1095, 0.5041, 0.321], ["O", "1a", 0.1909, 0.9891, 0.387], ["O", "1a", 0.2381, 0.4434, 0.5887], ["O", "1a", 0.2551, 0.9087, 0.06], ["O", "1a", 0.3213, 0.1083, 0.504], ["O", "1a", 0.3876, 0.1899, 0.9906], ["O", "1a", 0.4145, 0.7543, 0.561], ["O", "1a", 0.444, 0.5885, 0.2391], ["O", "1a", 0.4913, 0.686, 0.8863], ["O", "1a", 0.5044, 0.3209, 0.1094], ["O", "1a", 0.5623, 0.4133, 0.7549], ["O", "1a", 0.5878, 0.2382, 0.446], ["O", "1a", 0.6096, 0.8221, 0.9976], ["O", "1a", 0.6863, 0.8854, 0.4932], ["O", "1a", 0.7443, 0.0924, 0.9376], ["O", "1a", 0.7552, 0.5623, 0.4138], ["O", "1a", 0.8217, 0.9981, 0.6108], ["O", "1a", 0.8851, 0.4914, 0.6868], ["O", "1a", 0.9089, 0.0597, 0.2568], ["O", "1a", 0.9387, 0.7435, 0.0921], ["O", "1a", 0.9899, 0.3874, 0.1907], ["O", "1a", 0.9971, 0.6096, 0.8221]], "relaxed_in": "r²SCAN+U (U = 2.3 eV on Co and 2.5 eV on Fe)", "starting_structure": "a calculated one from the Materials Project"}, "ground_state": {"method": "r²SCAN+U", "program": "dft", "energy_above_hull_meV_per_atom": 23, "band_gap_eV": 2.85, "band_gap_with_spin_orbit_eV": 2.83, "magnetic_order": "ferrimagnetic"}, "notes_on_the_results": {"notes": ["With 2% less and more volume (steps of 0.02 in ln V), and the shape and atoms relaxed, in the same magnetic order, the pressure changes by +2.98 and −2.71 GPa, which is a bulk modulus of 142 GPa. Each 1% of volume changes a by 0.38%, b by 0.39% and c by 0.39%, and the angles too.", "The r²SCAN+U gap changes by −14 meV when squeezed and by −27 meV when stretched. Those make no single slope. The squeezed side alone gives a dE/d ln V of 0.72 eV and the stretched side −1.37, and neither counts as a result.", "The least direct gap changes by −20 meV when squeezed and by −101 meV when stretched. Those make no single slope. The squeezed side alone gives a dE/d ln V of 0.99 eV and the stretched side −5.06, and neither counts as a result.", "The integral of the spin density's size, which is 0.57 μB per atom, changes by −0.07% when squeezed and by +0.07% when stretched, so d ln m/d ln V is 0.03. The net moment doesn't change.", "The remaining notes are on the crystal's structure and ground state.", "The crystal's structure is within 0.1 Å of space group R3.", "The crystal's relaxation began in space group R3 with 36 atoms in the primitive cell, and didn't keep that symmetry."]}, "run_times": {"this_property": ["r²SCAN+U relaxation in a fixed cell, 9 runs (36 atoms, 108 k-points, spin-polarised): from 5.7 min (2 steps) to 29 min (5 steps) on 16 vCPUs (Intel Xeon), summing to 2.9 h.", "r²SCAN+U single point with band energies, 3 runs (36 atoms, 108 k-points, bands at 51 k-points, spin-polarised): 2.4 to 7.3 min each on 16 vCPUs, summing to 13 min.", "Together these used 50 vCPU-hours."]}}